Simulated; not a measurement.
{"film": "Cu", "face": "Cu(111)", "precursor": "Cu(dmap)2", "co_reactants": ["O3"], "abbreviations": {"Hdmap": "1-dimethylamino-2-propanol, C5H13NO", "dmap": "1-dimethylamino-2-propoxide, C5H12NO"}, "about": "A calculated cycle of thermal atomic layer deposition (ALD), in growth on one face of the film itself, so it says nothing of nucleation on another material. Its values are calculated, and use a measurement only where they say so. The precursor and the process may never have been tried, and volatility wasn't calculated. * marks an adsorbed species, (g) a gas and (s) a solid. Formulas show which atoms are joined, and no multiple bonds.", "caveat": "In rev-vdW-DF2's tests of this slab with Cl, CO and an adatom, a finer k-mesh than the energies' moved an energy of adsorption by up to 0.02 eV (1.4%), a wider cell (where the site was the same) by 0.03 eV (2.2%), and more held layers by 0.04 eV (3.0%), where the percentages are of those energies' mean size.", "series": ["Thermal ALD on Cu(111) with O3, in which the metal's precursor changes", "Thermal ALD on Cu(111) from Cu(dmap)2, in which the co-reactant changes", "Thermal ALD from Cu(dmap)2 and O3, in which the film or its face changes"], "conditions": "Cu(dmap)2 at 10 Pa for 2 s, then O3 at 100 Pa for 10 s, each followed by 5 s in vacuum.", "method": {"slab": "The slab was cut from the crystal at rev-vdW-DF2's lattice (a = 3.608 Å), and is 6.2 Å thick, with its lowest 50% of atoms held.", "dft": "Plane-wave PAW DFT in our DFT code. Each adsorbed fragment and each step was calculated alone on a slab about 11 to 14 Å wide. Learned potentials proposed poses and paths, and rev-vdW-DF2 gave the structures and the adsorbates' harmonic vibrations. r²SCAN+rVV10, optB88-vdW and RPBE are single points on those. optB88-vdW is close kin to rev-vdW-DF2, so their agreement shows little. RPBE has no dispersion, and can leave a molecule unbound on those structures, which acts as a false barrier to its landing, so its kinetics means little for bulky precursors.", "network": "The steps were listed by rule: the loss of each ligand, the scissions of small fragments, chosen transfers of H and of ligands, and the ways to volatile products. A step outside that list may be faster. A metal complex or silane that any of our cycles doses is taken only in the pose in which it lands, even where a step makes it on the face. Some have a form that is lower by 0.2 to about 2 eV, so such a step can be far too slow. A larger ligand breaks down only by the one or two routes that a rough search with the learned potential PET-MAD found easiest, and takes H in one order. That choice matters: for one Ru precursor, adding other cycles' carbon fragments cut the growth 7 to 600 times, and the precursor's own deposition thousands of times.", "rates": "Harmonic transition-state theory, on the adsorbates' own modes less a saddle's lowest, with those under 50 cm⁻¹ raised to that, and ideal gases with their full entropy. There's no tunnelling, and equivalent paths count once. Diffusion and a molecule's landing in its adsorbed state are assumed to have no barrier. An atom joins or leaves a solid, with no barrier, as a bare adatom. On a flat face a lone one usually lies well above the solid, so the last ligand may leave more easily at a real step or island. A metal atom can also do so with one of the face's O, as at a kink, and in a further run with one halogen. Either can give etching, which may or may not be real. Where DFT's layers of a compound film's own elements, or of Al or Zn, gather into islands, atoms also pass straight between those and the solids, which can speed etching as well as growth, though a step's values are a lone adatom's. Other atoms first have to leave theirs.", "simulation": "Our own mean-field rate equations, with 15 sites a nm² and nothing fitted to measurements, ran from the clean face for up to 100 cycles. Residues can go on building up for thousands, so even a growth that isn't marked as still changing may later fall, or stop. By-products never return, one with a metal, Si or B but no C or H leaves no faster than its vapour pressure in that functional allows (where it isn't also a reactant, and the calculated solids and 100 Pa of O2 can make it up; RPBE's is often many powers of ten above the others', and can give false etching), and the face keeps its structure. In a cycle, residues stay on top and block the face, and a solid that their chemical potentials favour is only noted. The precursor was also run by itself, on the steps that all its cycles on this face share, and once more with its metal's carbides, nitrides, oxides and phosphides free to grow and one atomic layer of the film within reach. Any carbon of its own can also become graphite, with no barrier, in a third such run, and in no other. In those three its own O, and its N except on a nitride, are crowded as its other fragments are. No other solid has a surface of its own, so the model can miss the growth of an oxide that ends a real window. The cycles ended sooner only where they repeated exactly, or were very slow to integrate. Any others are marked as still changing if their deposit varied by over 5% plus 0.005 atoms a nm² in the last 30, unless they swing. A swing's mean can depend on the time steps. Bare foreign adatoms that are under 1e-20 a site name no solid, unless the face also holds islands of them, or bare carbon chains.", "crowding": "A fragment's binding weakens as in DFT's layers of it, or of one with the same two or more atoms other than H, and steeply beyond the densest, which a small cell can make too sharp for a large ligand. Any other, and NH3, is raised by the layer's spreading pressure times its van der Waals footprint, and if it's volatile by at most its binding. Any attraction in DFT's layers is left out, unless single atoms gather into islands. A gas with a calculated vapour pressure counts as volatile above 1e-4 Pa, a sharp switch that can itself start or stop the growth. Only this cycle's own layers lend their curves, so another cycle on this face may crowd the same fragment differently. A molecule that may lie on top of the layer takes almost no room, so one that evaporates slowly can pile up past a layer. A metal complex's saddle is raised as its reactants are, and any other by the mean of its two sides. There are no hydrogen bonds between unlike species, so NH3 and H2O are hindered too much. In 5678 of our rev-vdW-DF2 calculations of a fragment or a saddle in a layer of another, made after this rule was chosen, the mean rise was 0.52 eV, and 0.80 eV by this rule, whose mean error was 0.50 eV (77% of the rises' mean size). 40% of those layers were of O, CO, Cl or F, and 75% on pure metals. A full layer can jam, since a step's products need their whole size in it, which can give a false lack of growth. Growth can be very sensitive to those sizes: making one residue 7% smaller cut one cycle's a hundredfold, and giving fragments that differ only in H their own sizes, in place of one, moved some onsets by over 200 K, in several functionals alike. The model also assumes that H crowds only H, that bare metal atoms crowd only each other, that a co-reactant's own O, N, halogen, Si, B, Al or Zn species crowd only each other (but for O beside a halide or oxide precursor), and that all the rest crowd each other. In DFT's layers those groups do crowd each other. The assumption stands in for a real layer's defects and for reactions on top of it, so the groups' amounts can add up to more than a real face holds. One further run has a single group. Where a layer was calculated in two cells, and its lone fragment binds more strongly in the wider one than in the narrower, that gain is left out, as is any smaller repulsion."}, "checks_against_measurements": ["This model missed our pass mark against published processes (70% of each outcome right, and temperatures within 50 K, better than guessing their median and 75% in order). So did an earlier version, whose cases guided its changes. It ran at its own doses, on flat faces, and is fitted to no case, but wasn't built blind to any. Growth counted, self-limited or not, at any temperature that the paper tried, unless one foreign solid stayed favoured. The figures are rev-vdW-DF2's. Its new cases are too few for a pass. Of 6 processes that grew the metal, it grew it in 3, but all of those are just old cases with one more dose. In 6 that grew an oxide or a nitride, it grew no metal, but nothing else either. For 7 precursors, its temperatures of decomposition were a mean 219 K from the published ones (42% of the absolute temperature; +162 K with its sign), or 120 K (23%; +40 K) if their carbon can become graphite, against 85 K for guessing their median. Many of the published ones are only upper bounds, and one is disputed. On the old cases, which are no test of the changes, it grew the metal in 19 of the 24 that did (RPBE in 4, and rev-vdW-DF2 in 2 if every adsorbate crowds every other), and wrongly in 3 of the 11 that didn't. It was off by 78 K (16%; +58 K) in 18 lowest reported temperatures of growth, against 47 K for guessing, and by 267 K (50%; +255 K) in 8 of decomposition, or 126 K (24%; +37 K) with graphite, against 86 K. Temperatures outside 50 to 650 °C count as those ends, and without graphite 9 of the 15 precursors didn't decompose below 650 °C. Most of the processes that grew the metal burn the ligands of Ru, Rh or Ir, and none confirms the model's growth from a chloride, or of a silicide or an aluminide.", "The model also missed our pass mark on published processes for Co, Cu, Ni, Pt, W and four nitrides, with no silicide or aluminide among them. They were listed beforehand, but the model was then changed after runs on closely related cycles, and a few weren't calculated. In rev-vdW-DF2 it grew the metal in 13 of 15 that did (7 if every adsorbate crowds every other, and 4 in RPBE), though two of those were only a Cu precursor's own decomposition. The count stayed at 13 until more of nitrogen's steps were added, which made it 14, but that came after these results had been seen, so the gain is no test. It grew the metal in just 2 of 12 more that had been set aside as poorer tests. It grew a conducting nitride in 2 of 10 that did, and only from 450 °C. Of 28 that gave an oxide, another nitride or nothing, it wrongly grew the conductor in 11 (4 with that crowding), and nothing in 14. With O₂ or O₃ as the only co-reactant, all 12 processes of Co, Cu, Ni and W really gave oxides, but it gave the metal in 7. It was off by a mean 122 K (23% of the absolute temperature; +89 K with its sign) in 11 lowest reported temperatures of growth, most of all on the nitrides, against 79 K for guessing their median. In 11 temperatures of decomposition, many only bounds and none on Cu or Ni, it was off by 264 K (51%; +264 K), or 135 K (26%; +84 K) with graphite, against 66 K. Those figures count as 650 °C the 2 that didn't grow below that, and the 7 that didn't decompose (1 with graphite).", "Against the tabulated enthalpies of 26 whole reactions of 12 precursors (halides, carbonyls and RuO₄), for each molecule of precursor, the mean absolute error was 1.57 eV (47% of the mean size) in rev-vdW-DF2, 1.59 (47%) in r²SCAN+rVV10, 1.94 (57%) in optB88-vdW and 1.76 (52%) in RPBE. Every one was too far uphill in every method, so the methods' spread doesn't show this error. VASP repeated three of them in all but RPBE, and was a further 0.05 to 0.36 eV uphill (2% to 13% of the error). In rev-vdW-DF2, 93 differences between them of over 0.3 eV (5.1 on average) were 15% off, and 95% had the right sign. So rev-vdW-DF2 missed our pass mark (0.5 eV and 15%). For 3 that burn two precursors' ligands, the mean absolute error was 5.53 eV (8.9% of the mean size) in rev-vdW-DF2, 4.46 (7.1%) in r²SCAN+rVV10, 5.67 (9.1%) in optB88-vdW and 4.88 (7.8%) in RPBE. So rev-vdW-DF2 missed our pass mark (the same).", "Against 15 barriers of small molecules on Ru, Rh, Ir and NiAl, derived from measurements (three are those of functionals that match molecular beams, one of them RPBE), the mean absolute error was 0.41 eV (46% of the mean size) in rev-vdW-DF2, 0.50 (55%) in r²SCAN+rVV10, 0.35 (39%) in optB88-vdW and 0.16 (18%) in RPBE. On average rev-vdW-DF2 put the 7 from the gas 0.56 eV (77%) too low, the 5 splittings on the surface 0.29 eV (31%) too low and the 3 recombinations 0.28 eV (22%) too high. In rev-vdW-DF2, 29 differences between them of over 0.2 eV (0.87 on average) were 58% off, and 86% had the right sign. So rev-vdW-DF2 missed our pass mark (0.2 eV and 25%, with differences under 50% off and 85% right in sign). RPBE met it. Trends between faces are barely tested. No measured case had a halogen, a precursor or a large ligand, or was on Mo or a silicide.", "Against 9 binding energies of H, O and small molecules on Ru, Rh and Ir, derived from measurements, the mean absolute error was 0.33 eV (29% of the mean size) in rev-vdW-DF2, 0.49 (43%) in r²SCAN+rVV10, 0.33 (29%) in optB88-vdW and 0.29 (25%) in RPBE. In rev-vdW-DF2, all of them were too strong. RPBE's error is mostly that of NH₃ and two alkanes, which it binds too weakly or not at all. In rev-vdW-DF2, 7 differences between them of over 0.2 eV (0.61 on average) were 25% off, and 100% had the right sign. So rev-vdW-DF2 missed our pass mark (0.2 eV and 25%, with differences under 50% off and 85% right in sign). Trends between faces are barely tested. No measured case had a halogen, a precursor or a large ligand, or was on Mo or a compound."], "this_network": {"fragments": 123, "steps": {"with a saddle": 231, "with no saddle on their lowest proposed path": 3, "with an estimated top": 1}, "layers": 18}, "how_steps_are_given": "Each functional's list is the reaction energy and the barrier (electronic, in eV), and log10 of the rate constant per second at 200, 300 and 400 °C. All are for the bare face, and count from reactants that lie apart, so crowding changes them. A rate is the constant times each reactant's coverage, and a landing's is for one site at its dose's pressure. The bonds and the prefactor are rev-vdW-DF2's, and the prefactor goes with the electronic barrier at 300 °C. The lists of fastest steps rank only scissions, chosen transfers and desorption, and not additions or most other reverse steps, which may be faster.", "cycle": {"simulation": "rev-vdW-DF2's at 125 °C", "outcome": "unlimited growth", "its last cycle's balance for each Cu atom, to two figures, without traces but with side reactions, which an endless supply of gas can make huge": "Cu(dmap)2(g) + 6000 O3(g) → Cu(s) + 0.081 Hdmap(g) + 1.9 CH3N(CH3)CH2C(CH3)O(g) + 0.88 H2(g) + 8900 O2(g)", "route": "One closed route along that cycle's net flows, for one unit of Cu. Others run beside it, so its net reaction needn't be the balance. On balance this route takes up no O3.", "net": {"reaction": "Cu(dmap)2(g) → Cu(s) + 2 CH3N(CH3)CH2C(CH3)O(g) + H2(g)", "electronic energy, and free energy at 200, 300 and 400 °C with each gas at 1 bar, in eV": {"rev-vdW-DF2": [0.31, -1.78, -2.15, -2.52], "r²SCAN+rVV10": [0.69, -1.4, -1.77, -2.14], "optB88-vdW": [0.39, -1.7, -2.07, -2.44], "RPBE": [-0.35, -2.44, -2.81, -3.18]}, "agreement": "The functionals agree on the sign at 300 °C, where they differ by up to 1.04 eV, or 47% of its mean size.", "by_other_methods": {"about": "Enthalpy at 298 K, partly from measurement. The gases and the solid's free atoms are in each method, in Gaussians, with rev-vdW-DF2's vibrations. The atoms condense by their elements' measured enthalpies of sublimation (CRC Handbook, 2000), and a compound forms from its elements in rev-vdW-DF2. It has no spin–orbit coupling, whose lowering of a heavy atom would put deposition further downhill. No rate or simulation uses it. Against the tabulated enthalpies of 12 reductions of gaseous halides and oxides by H₂, the mean absolute error was 0.46 eV (20% of the mean size) in ωB97M-V, 0.55 (23%) in ωB97M(2) and 0.35 (15%) in CCSD(T). So ωB97M-V missed our pass mark (0.5 eV and 15%). On the 26 reactions by which the slabs' methods were checked, the mean absolute error was 0.72 eV (21% of the mean size) in ωB97M-V, 0.85 (25%) in ωB97M(2) and 0.32 (9.4%) in CCSD(T). On the 3 that burn ligands, the mean absolute error was 1.68 eV (2.7% of the mean size) in ωB97M-V, 1.68 (2.7%) in ωB97M(2) and 0.32 (2.1%) in CCSD(T) (on the 1 that gave a value). No scored case had Rh or Ir.", "enthalpy_at_25_°C_eV": {"ωB97M-V": 0.3, "ωB97M(2)": 0.35}}}, "doses": [{"dose": "Cu(dmap)2", "sum": "Cu(dmap)2(g) → Cu(s) + 2 CH3N(CH3)CH2C(CH3)O(g) + H2(g)", "steps": [{"step": "Cu(dmap)2(g) → Cu(dmap)2*", "rev-vdW-DF2": [-2.25, 0.0, 3.7, 3.7, 3.6], "r²SCAN+rVV10": [-2.65, 0.0, 3.7, 3.7, 3.6], "optB88-vdW": [-2.51, 0.0, 3.7, 3.7, 3.6], "RPBE": [0.02, 0.02, -2.1, -1.9, -1.8]}, {"step": "Cu(dmap)2* → Cu(CH3N(CH3)CH2C(CH3)O)(dmap)* + H*", "rev-vdW-DF2": [0.14, 0.81, 6.4, 7.6, 8.5], "r²SCAN+rVV10": [0.08, 0.78, 6.6, 7.8, 8.7], "optB88-vdW": [0.21, 0.86, 5.8, 7.1, 8.1], "RPBE": [-0.06, 0.95, 4.8, 6.4, 7.4], "bonds_at_the_saddle": "C–H 1.72 Å", "log10_prefactor": 14.7}, {"step": "Cu(CH3N(CH3)CH2C(CH3)O)(dmap)* → Cu(dmap)* + CH3N(CH3)CH2C(CH3)O*", "note": "Its lowest proposed path had no saddle. Any further barrier is the height of a pose on that path over the lowest one.", "rev-vdW-DF2": [0.1, 0.14, 11.6, 11.9, 12.1], "r²SCAN+rVV10": [0.0, 0.1, 12.1, 12.5, 12.7], "optB88-vdW": [0.13, 0.13, 11.3, 11.6, 11.9], "RPBE": [0.32, 0.37, 9.3, 10.0, 10.5], "log10_prefactor": 13.2}, {"step": "Cu(dmap)* → Cu* + dmap*", "rev-vdW-DF2": [0.28, 0.6, 7.0, 8.0, 8.8], "r²SCAN+rVV10": [0.29, 0.63, 6.6, 7.7, 8.5], "optB88-vdW": [0.26, 0.57, 7.2, 8.2, 8.9], "RPBE": [0.52, 0.63, 6.7, 7.8, 8.5], "bonds_at_the_saddle": "Cu–N 3.01 Å", "log10_prefactor": 13.3}, {"step": "dmap* → CH3N(CH3)CH2C(CH3)O* + H*", "rev-vdW-DF2": [0.72, 1.18, 2.8, 4.7, 6.1], "r²SCAN+rVV10": [0.82, 1.28, 1.8, 3.8, 5.3], "optB88-vdW": [0.74, 1.22, 2.4, 4.4, 5.8], "RPBE": [0.42, 1.1, 3.7, 5.4, 6.7], "bonds_at_the_saddle": "C–H 1.68 Å", "log10_prefactor": 15.1}, {"step": "CH3N(CH3)CH2C(CH3)O* → CH3N(CH3)CH2C(CH3)O(g)", "times": "2", "rev-vdW-DF2": [0.86, 0.86, 9.5, 10.9, 11.9], "r²SCAN+rVV10": [1.2, 1.2, 5.9, 8.0, 9.4], "optB88-vdW": [1.0, 1.0, 8.0, 9.7, 10.9], "RPBE": [-0.52, 0.0, 13.0, 13.1, 13.1], "log10_prefactor": 18.5}, {"step": "2 H* → H2*", "rev-vdW-DF2": [0.37, 0.91, 4.5, 6.2, 7.4], "r²SCAN+rVV10": [0.67, 1.01, 3.6, 5.4, 6.7], "optB88-vdW": [0.27, 0.94, 4.3, 6.0, 7.2], "RPBE": [0.19, 0.94, 4.3, 6.0, 7.2], "bonds_at_the_saddle": "H–H 1.00 Å", "log10_prefactor": 14.2}, {"step": "H2* → H2(g)", "rev-vdW-DF2": [0.04, 0.04, 11.2, 11.1, 11.0], "r²SCAN+rVV10": [0.05, 0.05, 11.1, 11.1, 11.0], "optB88-vdW": [0.05, 0.05, 11.1, 11.0, 11.0], "RPBE": [-0.02, 0.0, 11.9, 11.6, 11.5], "log10_prefactor": 11.4}, {"step": "Cu* → Cu(s)", "reaction_energy_eV": {"rev-vdW-DF2": -0.81, "r²SCAN+rVV10": -0.97, "optB88-vdW": -0.76, "RPBE": -0.7}}]}]}, "competing_reactions": {"fastest_steps_of_each_reactant_and_ligand": {"Cu(dmap)2*": [{"step": "Cu(dmap)2* → Cu(dmap)* + dmap*", "rev-vdW-DF2": [-0.47, 0.26, 9.4, 9.9, 10.2], "r²SCAN+rVV10": [-0.74, 0.14, 10.6, 10.9, 11.1], "optB88-vdW": [-0.4, 0.27, 9.3, 9.8, 10.2], "RPBE": [-0.17, 0.59, 5.8, 6.9, 7.7], "bonds_at_the_saddle": "Cu–O 2.57 Å", "log10_prefactor": 12.1}, {"step": "Cu(dmap)2* → Cu(CH3N(CH3)CH2C(CH3)O)(dmap)* + H*", "values": "as above"}, {"step": "Cu(dmap)2* + O* → Cu(CH3N(CH3)CH2C(CH3)O)(dmap)* + OH*", "rev-vdW-DF2": [-0.42, 0.83, 6.2, 7.5, 8.5], "r²SCAN+rVV10": [-0.42, 0.98, 4.7, 6.2, 7.3], "optB88-vdW": [-0.37, 0.86, 5.9, 7.3, 8.2], "RPBE": [-0.64, 0.86, 6.0, 7.3, 8.2], "bonds_at_the_saddle": "C–H 1.45 Å, H–O 1.15 Å", "log10_prefactor": 14.8}, {"step": "Cu(dmap)2* → Cu(dmap)2(g)", "rev-vdW-DF2": [2.25, 2.25, -5.4, -1.3, 1.5], "r²SCAN+rVV10": [2.65, 2.65, -9.7, -4.8, -1.5], "optB88-vdW": [2.51, 2.51, -8.2, -3.6, -0.4], "RPBE": [-0.02, 0.0, 13.0, 13.1, 13.1], "log10_prefactor": 18.4}], "O3*": [{"step": "O3* → O2* + O*", "rev-vdW-DF2": [-1.63, 0.03, 12.7, 12.8, 12.8], "r²SCAN+rVV10": [-1.96, 0.07, 12.4, 12.5, 12.6], "optB88-vdW": [-1.66, 0.03, 12.8, 12.8, 12.8], "RPBE": [-1.41, 0.04, 12.6, 12.7, 12.7], "bonds_at_the_saddle": "O–O 1.64 Å", "log10_prefactor": 13.1}, {"step": "O3* → O3(g)", "rev-vdW-DF2": [2.43, 2.43, -8.5, -4.1, -1.1], "r²SCAN+rVV10": [3.0, 3.0, -14.6, -9.1, -5.3], "optB88-vdW": [2.55, 2.55, -9.8, -5.2, -2.0], "RPBE": [1.52, 1.52, 1.2, 3.9, 5.7], "log10_prefactor": 17.2}], "dmap*": [{"step": "dmap* → CH3N(CH3)CH2C(CH3)O* + H*", "values": "as above"}]}, "the_precursor_alone": {"about": "One dose and purge of the precursor on the clean face at 400 °C, in rev-vdW-DF2's simulation.", "gases_given_off_less_taken_up_per_nm2": {"CH3N(CH3)CH2C(CH3)O(g)": 250000, "Cu(dmap)2(g)": -120000, "H2(g)": 120000, "Hdmap(g)": 360}, "left_on_each_nm2": {}, "one_of_its_routes": "Cu(dmap)2(g) → Cu(s) + 2 CH3N(CH3)CH2C(CH3)O(g) + H2(g)", "steps": [{"step": "Cu(dmap)2(g) → Cu(dmap)2*", "values": "as above"}, {"step": "Cu(dmap)2* → Cu(dmap)* + dmap*", "values": "as above"}, {"step": "Cu(dmap)* → Cu* + dmap*", "values": "as above"}, {"step": "dmap* → CH3N(CH3)CH2C(CH3)O* + H*", "times": "2", "values": "as above"}, {"step": "CH3N(CH3)CH2C(CH3)O* → CH3N(CH3)CH2C(CH3)O(g)", "times": "2", "values": "as above"}, {"step": "2 H* → H2*", "values": "as above"}, {"step": "H2* → H2(g)", "values": "as above"}, {"step": "Cu* → Cu(s)", "values": "as above"}]}, "by_thermodynamics": {"about": "Each reactant's most favourable overall reaction by itself or with the film, whatever its rate, among the calculated solids and this network's gases, by rev-vdW-DF2's free energy at 300 °C.", "Cu(dmap)2": {"reaction": "Cu(dmap)2(g) → Cu(s) + 3 C(s) + CO2(g) + N2(g) + 6 CH4(g)", "electronic energy, and free energy at 200, 300 and 400 °C with each gas at 1 bar, in eV": {"rev-vdW-DF2": [-3.91, -9.41, -10.43, -11.43], "r²SCAN+rVV10": [-3.74, -9.24, -10.25, -11.26], "optB88-vdW": [-3.98, -9.49, -10.5, -11.51], "RPBE": [-5.63, -11.13, -12.14, -13.15]}, "agreement": "The functionals agree on the sign at 300 °C, where they differ by up to 1.89 eV, or 17% of its mean size."}, "O3": {"reaction": "6 Cu(s) + O3(g) → 3 Cu2O(s)", "electronic energy, and free energy at 200, 300 and 400 °C with each gas at 1 bar, in eV": {"rev-vdW-DF2": [-5.54, -4.78, -4.64, -4.49], "r²SCAN+rVV10": [-6.23, -5.47, -5.32, -5.18], "optB88-vdW": [-6.18, -5.42, -5.28, -5.13], "RPBE": [-4.46, -3.7, -3.56, -3.41]}, "agreement": "The functionals agree on the sign at 300 °C, where they differ by up to 1.76 eV, or 37% of its mean size."}}, "decomposition_in_the_gas": {"method": "Single points in Gaussian bases in our DFT code, on PBE0-D3(BJ) structures, for the single steps that a search with the learned potential OrbMol-v2 found likeliest. Saddles have transition-state theory's rates, and bonds that break without one a ceiling, from rejoining at every collision. The rates are for 10 Pa of the vapour in 100 Pa of N2, and are forward ones alone, so less is lost where the products rejoin. Surfaces, chains and routes of several steps aren't counted, and can be far faster. Against 5 measured rates of silanes' and aluminium alkyls' eliminations at high pressure, the rates were off by a mean factor of 18.1 in ωB97M-V, 19.8 in PBE0-D3(BJ) and 86.0 in r²SCAN-D4. As free-energy barriers, in ωB97M-V, 8 differences between them of over 0.2 eV (0.68 on average) were 29% off, and 100% had the right sign. So ωB97M-V missed our pass mark (tenfold, with differences under 50% off and 85% right in sign). No transition metal's rate was checked, nor the slowing at low pressure. These rates aren't in the simulation.", "Cu(dmap)2": {"fastest_at_400_°C": "Cu(dmap)2 → CuH(dmap) + CH3N(CH3)CH2C(CH3)O", "log10 of the calculated channels' forward rate per second at 200, 300 and 400 °C": {"ωB97M-V": [-3.4, -0.4, 1.7], "PBE0-D3(BJ)": [-2.5, 0.4, 2.4], "r²SCAN-D4": [-1.3, 1.3, 3.2], "ωB97M(2)": [-3.2, -0.2, 1.9]}}, "O3": {"fastest_at_400_°C": "O3 → O2 + O", "log10 of a ceiling on the calculated channels' forward rate per second at 200, 300 and 400 °C": {"ωB97M-V": [0.5, 1.8, 2.7], "PBE0-D3(BJ)": [0.5, 1.8, 2.7], "r²SCAN-D4": [-1.4, 0.2, 1.4], "ωB97M(2)": [0.3, 1.6, 2.5], "CCSD(T)": [-1.6, 0.1, 1.3]}}}}, "simulated_growth": {"about": "Simulated every 25 °C. Growth is the metal's atoms a nm² in the last cycle, and counts from 0.15. It's unlimited, as in chemical vapour deposition, if it's over 30 or if a dose of the precursor by itself still deposits over a quarter as much after 200 to 1,900 s of it, on the shared steps, which lack any traps or routes that this cycle's add. That deposit may then still be changing, by tenfold or more. What one reactant deposits otherwise is named at about that share, and etching is a net loss of the metal. Such rates assume an endless supply of gas. Self-limited growth needn't be saturated, since the cycle may clear the residues that stop a reactant by itself. A window is where growth is self-limited, the metal's share of the deposit is within 9 at.% of the film's, the precursor doesn't go on depositing with its residues, and no foreign solid is named. One is named only if it's favoured at the end of every dose (in unlimited growth, of the precursor's), among the elements and the incomplete set of compounds, nearly all binary, that were calculated. The face also has to hold over one atom a nm² of each of its foreign elements, even if only in whole ligands, so a solid may be favoured within a window too. Of several, the one that gains most for each of its atoms is named, though another may be more stable. All four functionals put every checked deposition from a halide, a carbonyl or RuO4 too far uphill, by about half of its enthalpy's mean size, so a lack of growth, or etching, may be false even where they agree.", "doubt": "Published ALD with this precursor runs at 80 to 175 °C, so any deposition by itself there, and the unlimited growth that follows from it, are probably false. With O2 or O3 alone, all 12 checked published processes of Co, Cu, Ni and W gave oxides, which can't grow in these cycles, so the growth of metallic Cu is probably false. As the precursor lands, a ligand already lets go of much of its hold on the metal, so its binding includes that, and its first barriers aren't those of the whole molecule. Whether a search finds such a form is partly chance, and can make similar precursors' binding differ by over 2 eV. The precursor's carbon has no sink in the model's main runs, so any that stays shuts the face, and limits the growth by assumption. A lack of deposition by the precursor alone, or a window's upper end, is therefore no sign that it's stable. In the other limit, if its carbon can also become graphite with no barrier, which may be too easy, the precursor alone first goes on depositing at 50 °C in rev-vdW-DF2. Only bare C atoms and chains become graphite, so any other fragments can jam the face, and delay that by over 100 K. CuO leaves as fast as its vapour pressure in the model allows at 600 to 650 °C in RPBE. That rate is an upper bound, and the pressure can be several powers of ten off, so any etching, onset or end of growth there is unsure. Near or below the simulated amounts of O*, DFT's layers rebuild the face or react, so their saturation is unsure, and a real face may go on reacting.", "rev-vdW-DF2": {"outcomes": {"50 to 100 °C": "no growth of Cu, with solid CuO favoured", "125 to 350 °C": "unlimited growth", "375 °C": "unlimited growth, with solid C favoured", "400 to 650 °C": "unlimited growth"}, "°C": [100, 150, 200, 250, 300, 350, 400], "Cu in a cycle": [0, 2000, 13000, 62000, 130000, 130000, 120000], "Cu from the precursor alone, with no sink for its carbon": [1000, 2500, 14000, 65000, 130000, 130000, 120000], "Cu from the precursor alone, if its residues can form solids, and its carbon graphite, with no barrier": [1000, 2500, 14000, 65000, 130000, 130000, 120000], "C left in broken ligands by its first dose": [0, 0, 0, 0, 0, 0, 0], "at_100_°C_where_the_cycles_give_no_growth": {"left_on_each_nm2": {"O*": 9.9, "CuO(dmap)*": 2.2}}}, "r²SCAN+rVV10": {"outcomes": {"50 to 175 °C": "no growth of Cu, with solid CuO favoured", "200 °C": "unlimited growth, with solid C favoured", "225 to 250 °C": "unlimited growth", "275 to 650 °C": "unlimited growth, with solid C favoured"}, "°C": [100, 150, 200, 250, 300, 350, 400], "Cu in a cycle": [0, 0, 3.0, 20000, 77000, 130000, 120000], "Cu from the precursor alone, with no sink for its carbon": [330, 760, 5400, 22000, 82000, 130000, 120000], "Cu from the precursor alone, if its residues can form solids, and its carbon graphite, with no barrier": [330, 760, 5400, 22000, 82000, 130000, 120000], "still_changing_in_the_last_cycle": "200 °C", "C left in broken ligands by its first dose": [0, 0.13, 0.042, 0.024, 0.014, 0.0089, 0.43], "at_175_°C_where_the_cycles_give_no_growth": {"left_on_each_nm2": {"O*": 11, "CuO(dmap)*": 2.3}}}, "optB88-vdW": {"outcomes": {"50 to 125 °C": "no growth of Cu, with solid CuO favoured", "150 to 375 °C": "unlimited growth", "400 °C": "unlimited growth, with solid C favoured", "425 to 650 °C": "unlimited growth"}, "°C": [100, 150, 200, 250, 300, 350, 400], "Cu in a cycle": [0, 770, 8200, 37000, 120000, 130000, 120000], "Cu from the precursor alone, with no sink for its carbon": [88, 910, 8300, 38000, 120000, 130000, 120000], "Cu from the precursor alone, if its residues can form solids, and its carbon graphite, with no barrier": [88, 910, 8300, 38000, 120000, 130000, 120000], "C left in broken ligands by its first dose": [0, 0, 0, 0, 0, 0, 0], "at_125_°C_where_the_cycles_give_no_growth": {"left_on_each_nm2": {"O*": 9.8, "CuO(dmap)*": 1.4, "CH2C(O)CHNCHO*": 1.0}}}, "RPBE": {"outcomes": {"50 to 250 °C": "no growth of Cu, with solid CuO favoured", "275 to 375 °C": "no growth of Cu, with solid Cu2O favoured", "400 to 600 °C": "no growth of Cu", "625 to 650 °C": "etching"}, "°C": [100, 150, 200, 250, 300, 350, 400], "Cu in a cycle": [0, 0, 0, 0, 0, 0, 0], "Cu from the precursor alone, with no sink for its carbon": [0, 0, 0, 0, 0, 0, 0], "Cu from the precursor alone, if its residues can form solids, and its carbon graphite, with no barrier": [0, 0, 0, 0, 0, 0, 0], "C left in broken ligands by its first dose": [0, 0, 0, 0, 0, 0, 0], "at_400_°C_where_the_cycles_give_no_growth": {"left_on_each_nm2": {"O*": 6.7}, "most_limiting_step": "Cu(dmap)2* + O* → Cu(CH3N(CH3)CH2C(CH3)O)(dmap)* + OH*, in the dose and purge of Cu(dmap)2. Its barrier on the bare face is 0.86 eV. Made ten times faster both ways, it raises the growth a few cycles later from 5.7e-06 to 3.2e-05, the most of 17 tried that pile up no residue. Over the last 20 of 200 more cycles the mean growth is 3.2e-05 with that haste, and 5.7e-06 without."}}, "rev-vdW-DF2, if every adsorbate crowds every other": {"50 to 375 °C": "no growth of Cu, with solid CuO favoured", "400 °C": "no growth of Cu, with solid Cu2O favoured", "425 to 650 °C": "unlimited growth"}}, "one_simulated_cycle": {"about": "Cycle 100 of rev-vdW-DF2's simulation at 125 °C, on each nm². Only the largest amounts are given.", "doses": [{"dose": "Cu(dmap)2", "gases_given_off_less_taken_up": {"CH3N(CH3)CH2C(CH3)O(g)": 510, "Cu(dmap)2(g)": -270, "H2(g)": 240, "Hdmap(g)": 22, "H2O(g)": 9.4, "CH3N(CH3)CHO(g)": 0.13, "C2H4(g)": 0.0075}, "left_after_its_purge": {"CH3C(O)O*": 0.17, "CH2C(O)CHNCHO*": 0.073, "CH3N(CH2)CHO*": 0.051}}, {"dose": "O3", "gases_given_off_less_taken_up": {"O2(g)": 2400000, "O3(g)": -1600000, "CO2(g)": 0.22, "HCHO(g)": 0.2, "H2O(g)": 0.15, "HCN(g)": 0.043}, "left_after_its_purge": {"O*": 9.8, "CH2C(O)CHNCHO*": 0.072}}]}, "simulated_window_up_to_400_°C": {"rev-vdW-DF2": "none", "r²SCAN+rVV10": "none", "optB88-vdW": "none", "RPBE": "none", "agreement": "No functional has one.", "rev-vdW-DF2, if every adsorbate crowds every other": "none", "solids_within_a_cycle": "At 125 °C rev-vdW-DF2 favours solid CuO after O3, by 0.95 eV an atom. The model keeps such atoms on top, for another dose to remove, so a real film may be less pure, or that solid."}}